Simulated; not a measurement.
{"formula": "CsPbPdCl6", "space_group": "C2", "property": "effective masses", "method": {"name": "r²SCAN+rVV10 without spin–orbit coupling or phonons, as the bare bands' conductivity masses, averaged over each edge's carriers at 300 K", "program": "The DFT code and BoltzTraP2 26.3.1"}, "notes": ["A carrier's mass is the harmonic mean over directions.", "The distance to the next band is the least at one k-point, among the states within 0.1 eV of the edge.", "A density-of-states mass is that of one band with both spins which would hold as many carriers.", "Spin–orbit coupling on its heavy atoms can change the masses markedly.", "The moments are held in their order, which a real crystal may have lost at 300 K. Another order, even of nearly the same energy, can halve or double a heavy mass.", "Coordinates of k are in the reciprocal axes of the conventional cell.", "The remaining notes are on the crystal's structure and ground state.", "Without a U, the gap in r²SCAN+rVV10 of a compound with moments on an open d shell can be several times too narrow.", "r²SCAN+rVV10 can choose the wrong magnetic order, or give one to a crystal that really has none."], "caution": "Some of these results are doubtful; see the notes after them.", "values": {"electron_mass_mₑ": 14, "electron_masses_by_direction_mₑ": {"at 20° from [10−1]": 12, "along b": 13, "at 17° from [101]": 18}, "electron_density_of_states_mass_mₑ": 9.0, "effective_density_of_conduction_states_at_300_K_per_cm3": 6.8e+20, "conduction_bottom_at": "near k = (0.48, 0, −0.38)", "distance_to_the_next_conduction_band_of_its_spin_eV": 0.27, "distance_to_the_conduction_bottom_of_the_other_spin_eV": 0.03, "hole_mass_mₑ": 23, "hole_masses_by_direction_mₑ": {"at 18° from a": 17, "along b": 21, "at 18° from the normal to the ab plane": 44}, "hole_density_of_states_mass_mₑ": 11, "effective_density_of_valence_states_at_300_K_per_cm3": 9.7e+20, "valence_top_at": "Γ", "distance_to_the_next_valence_band_of_its_spin_eV": 0.36, "distance_to_the_valence_top_of_the_other_spin_eV": 0.33}, "structure": {"cell": {"a": 7.355, "b": 10.352, "c": 7.73, "beta": 96.18}, "sites": [["Cs", "2a", 0, 0, 0], ["Pb", "2b", 0, 0.6901, 0.5], ["Pd", "2b", 0, 0.301, 0.5], ["Cl", "4c", 0.1647, 0.4594, 0.6624], ["Cl", "4c", 0.1723, 0.1449, 0.6637], ["Cl", "4c", 0.2789, 0.7951, 0.7497]], "relaxed_in": "r²SCAN+rVV10", "starting_structure": "a calculated one from the Alexandria database"}, "ground_state": {"method": "r²SCAN+rVV10", "program": "dft", "energy_above_hull_meV_per_atom": 121, "magnetic_order": "ferromagnetic", "kind_of_order_is_decided_in_this_method": false}, "notes_on_the_results": {"notes": ["HSE06 puts the valence top near k = (0, 0.25, 0), so the holes' masses may differ from these.", "The gap of these bands, 0.99 eV, is well under HSE06's, 2.03, so their edges may be other states than the real ones, or have other shapes.", "The remaining notes are on the crystal's structure and ground state.", "The crystal's relaxation moved far from the starting structure.", "The magnetic order is undecided, since the lowest states are too close to rank with confidence."], "on_the_method": {"known_error": "We have no test on magnets or on bands as narrow as its electrons' and holes', whose masses depend strongly on the functional, and whose real carriers often hop as small polarons."}}, "run_times": {"this_property": ["r²SCAN+rVV10 single point with band energies, 5 runs (9 atoms, 180 k-points, spin-polarised): from 15 s (bands at 60 k-points) to 99 s (bands at 320 k-points) on 16 vCPUs, summing to 3.3 min.", "BoltzTraP2, band interpolation and Boltzmann transport (9 atoms, 6 bands, 310 irreducible k-points): 4 s on 4 vCPUs (Intel Xeon).", "Together these used 53 vCPU-minutes."]}}